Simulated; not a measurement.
{"formula": "Tl3La2TbS6", "space_group": "C2/m", "property": "refractive index and optical absorption", "method": {"name": "r²SCAN+rVV10 by independent particles, moved to HSE06's gap, without excitons, local fields, phonons or spin–orbit coupling", "program": "our DFT code", "known_error": "We have no test with 4f electrons held in the core, and in our tests on 54 other crystals with direct gaps over 1.2 eV, it missed the refractive index measured below the gap by 3% on average."}, "notes": ["If p, d or f levels of Tl form a band edge, spin–orbit coupling mixes them, which can brighten a weak or forbidden transition, though not one that parity forbids, and can shrink the spread between polarisations. The 4f electrons of Tb are held in the core, so every transition from or to them is missing, and the real crystal can absorb light below these onsets. r²SCAN+rVV10 misplaces the f levels of La, so the transitions from or to them are unreliable.", "The onsets share the error of HSE06's gap. In our tests on six semiconductors with 4f electrons in the core, HSE06's gap was narrower than the measured one, mostly an edge of absorption, by 0.35 eV on average and by up to 0.6.", "Coordinates of k are in the reciprocal axes of the conventional cell.", "The remaining notes are on the crystal's structure and ground state.", "Tb is calculated as trivalent, with its 4f electrons held in the core, so their moment and levels are left out. Its PAW file is pslibrary's, regenerated with an added f projector that was set by agreement with VASP.", "The gap in r²SCAN+rVV10 is usually too narrow, but the 4f levels that are left out, above all Pr's and Tb's, can really lie inside a wide gap, and make the real one narrower still.", "The ground state's values with spin–orbit coupling are our DFT code's without it, plus the changes that VASP finds in r²SCAN, since our DFT code can't add it with our PAW files that hold 4f electrons in the core."], "caution": "Some of these results are doubtful; see the notes after them.", "values": {"refractive_index_at_long_wavelengths": 2.54, "electronic_permittivity": 6.46, "refractive_index_at_589_nm": 2.72, "refractive_index_at_589_nm_by_polarisation": {"along a": 2.71, "along b": 2.71, "perpendicular to the ab plane": 2.74}, "birefringence_at_long_wavelengths": 0.025, "birefringence_at_589_nm": 0.033, "abbe_number": null, "onset_of_direct_absorption_at_1_per_μm_eV": 3.25, "onset_above_band_gap_eV": 0.88, "onset_of_direct_absorption_at_10_per_μm_eV": 3.85, "direct_absorption_at_589_nm_per_μm": 0, "efficiency_of_an_ideal_solar_cell_0.5_μm_thick_by_direct_absorption_percent": 2.0}, "structure": {"cell": {"a": 7.228, "b": 12.51, "c": 7.772, "beta": 108.01}, "sites": [["Tl", "2a", 0, 0, 0], ["Tl", "4g", 0, 0.3326, 0], ["La", "4h", 0, 0.1666, 0.5], ["Tb", "2d", 0, 0.5, 0.5], ["S", "4i", 0.2486, 0, 0.7083], ["S", "8j", 0.2288, 0.3396, 0.7046]], "relaxed_in": "r²SCAN+rVV10", "starting_structure": "a calculated one from the Alexandria database"}, "ground_state": {"method": "r²SCAN+rVV10", "program": "our DFT code", "energy_above_hull_meV_per_atom": 13, "magnetic_order_without_4f_moments": "none"}, "notes_on_the_results": {"notes": ["Every transition is moved up by 0.46 eV, which makes the least direct gap 2.73 eV, as in HSE06. The band gap in HSE06 is 2.37 eV, and without phonons nothing is absorbed between the two.", "The transition across r²SCAN+rVV10's least direct gap, at the zone-boundary point k = (0, 0, 0.5), is weak: its Kane energy 2|p|²/m is 0.13 eV, as a mean over polarisations. The first transition at that point whose mean Kane energy is 1 eV or more lies 1.53 eV higher.", "Direct absorption that is under 1 per μm, but can still matter in a thick piece, begins at the least direct gap of 2.73 eV.", "Some polarisation reaches 1 per μm at 3.21 eV, and at 3.51 eV all of them do, a spread of 0.30 eV. The first polarisation lies nearly perpendicular to the ab plane and the last along a, 84° apart.", "Up to 10 eV, the mean ε₂, smoothed by 0.1 eV, has a peak of 13 at 4.9 eV.", "The mean index rises by 0.1486 from 656 to 486 nm, for an Abbe number of 11.6, which doesn't count, since the crystal absorbs at or near those wavelengths.", "Sunlight (AM1.5G) offers 7.9 mA/cm² above the band gap of 2.37 eV, of which a film 500 nm thick on a mirror, with no reflection at its front, absorbs 1.1 by direct transitions. With only the radiative loss of a perfect absorber with that gap, a film's efficiency would be 2.0%. With so indirect a gap a real film also absorbs with a phonon's help, as silicon does, and could be far more efficient.", "Spin–orbit coupling, which is left out, narrows the least direct gap by an estimated 0.08 eV, and may move the onsets by as much."]}, "run_times": {"this_property": ["Our DFT code, HSE06 single point with band energies (12 atoms, 30 k-points, bands at 8 k-points): 1.9 min on 16 vCPUs (AMD EPYC).", "Our DFT code, r²SCAN+rVV10 single point with independent-particle optics (12 atoms, 60 k-points, 30-point k-mesh for the optics, 143 bands, k·p interpolation between the k-points): 78 s on 4 vCPUs (AMD EPYC).", "Our DFT code, r²SCAN+rVV10 single point with independent-particle optics (12 atoms, 60 k-points, 1 k-point for the optics, 52 empty bands): 19 s on 4 vCPUs (AMD EPYC).", "Together these used 36 vCPU-minutes."]}}